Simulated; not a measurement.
{"material": "Zr2Ni12P7", "space_group": "P-6 (174)", "method": "Plane-wave PAW DFT in our DFT code, on a perfect, fully ordered crystal, which may really be disordered, or stable only at another pressure or temperature. The main method, r²SCAN, relaxed it at 0 K within its space group, and searched its primitive cell for a lower electronic or magnetic state. Its Fermi surface is in r²SCAN, PBEsol, LAK (the meta-GGA of Lebeda, Aschebrock and Kümmel), HSE06 and r²SCAN with spin–orbit coupling, all from that structure and any moments, with no further search. Spin–orbit coupling is left out unless it's named. The interpolated bands were cut into sheets at a row of energies, for a thermal mean at 295 K, and Chambers's formula was summed over the electrons' semiclassical orbits on them, without magnetic breakdown. Except in any section on phonons, the scattering isn't calculated. Every state is assumed to have either the same mean free path λ or the same relaxation time, whose size then cancels from the weak-field Hall coefficient. In r²SCAN with spin–orbit coupling the sheets are the program's coarser ones, since the run with the usual ones failed. The Hall tensors for assumed scattering in r²SCAN with spin–orbit coupling, at 295 K, and any bands' parts of them, come instead from further runs, in which our own code summed the weak-field limit of Chambers's formula over the sheets' triangles, with no orbits. Those sheets were cut at the usual accuracy.", "definitions": "The Hall tensor R is that of E = (R B) × J, and is negative for electrons. Its mean is a third of its trace. The Hall density is 1/|eR|, from that mean, and counts the carriers only for a single round pocket. ρλ is the resistivity times an equal path, and its mean is that of the mean conductivity. The Hall mobility is the size of the mean R over the mean resistivity, so in an anisotropic metal it mixes directions. It's left out where the anisotropy is extreme, or puts it above the mobility for every choice of axes. The ballistic conductance is per area of the named plane. x lies along a, y in the plane of a and b, and z at right angles to both.", "tests": "Our tests, as shares of a Hall tensor's largest component (or of 0.5e-10 m³/C, if that is more), for assumed scattering: in the main method, finer meshes and sheets moved about 4,000 metals' tensors at 0 K by a median 0.3%, about one in 100 by over 10%, and the worst by 56%. Our own sum over the triangles stands in for the orbits where the usual sheets failed, where ρλ differs over tenfold between directions, or where the tensors at 0 and 295 K lie very far apart. In PBEsol, VASP with BoltzTraP2 repeated 131 cells of up to 8 atoms within a median 2.5% for equal paths and 5% for equal times, though a tenth were over about 20% off, and the worst 73%. The finer settings moved the mean transverse magnetoresistance at 100 T nm by a median 0.3% of itself and up to 20%, where it's over 0.001%. HSE06's k-mesh is twice as coarse as the others', and neither it nor the phonons' meshes were tested.", "lab_check": "Our Hall coefficients missed their lab check, which was fixed beforehand for equal paths. In 15 nonmagnetic compounds at room temperature, two of them silicides and none an aluminide, the main method's differed from the measured ones by a median 59%, with one sign wrong, and 5 of 14 elements' signs were wrong too. For equal times the compounds' differed by 57%, with no sign wrong. With the phonons' own scattering they differed by 39%, with no sign wrong, in the 14 that gave a value. Most of the measurements are of films or were read off figures, and three doubtful ones were left out. Other studies of three of our worst misses, which we looked for only afterwards, differ from those used by up to tenfold and lie nearer to ours, so these figures may overstate our errors up to twofold.", "series": ["Crystals in P-6 with 3+3+3+3 Ni, 1+3+3 P and 1+1 X in the primitive cell: Hall coefficients"], "doubts": ["Some of these results are doubtful; see the notes after them."], "with_the_phonons'_scattering": "Its phonons weren't calculated, so its stability is unchecked too.", "Hall_coefficient_at_295_K_for_assumed_scattering_1e-10_m3_C": {"r²SCAN": {"equal_mean_free_paths": {"field along a": 4.58, "field along c": -17.4, "mean": -2.73}, "equal_relaxation_times": {"field along a": 5.63, "field along c": -6.33, "mean": 1.65}}, "PBEsol": {"equal_mean_free_paths": {"field along a": 5.08, "field along c": -5.96, "mean": 1.4}, "equal_relaxation_times": {"field along a": 6.3, "field along c": 1.46, "mean": 4.69}}, "LAK": {"equal_mean_free_paths": {"field along a": 3.87, "field along c": -15.0, "mean": -2.43}, "equal_relaxation_times": {"field along a": 5.19, "field along c": -4.91, "mean": 1.82}}, "HSE06": {"equal_mean_free_paths": {"field along a": 2.33, "field along c": -16.0, "mean": -3.78}, "equal_relaxation_times": {"field along a": 4.27, "field along c": -7.39, "mean": 0.382}}, "r²SCAN with spin–orbit coupling": {"equal_mean_free_paths": {"field along a": 5.04, "field along c": -17.2, "mean": -2.36}, "equal_relaxation_times": {"field along a": 5.98, "field along c": -3.49, "mean": 2.83}}}, "its_mean_for_equal_paths": {"sign": "The methods disagree on its sign.", "range_across_methods_1e-10_m3_C": 5.18, "as_percent_of_their_mean_size": 200.0, "equal_times_give_the_opposite_sign_in": ["r²SCAN", "LAK", "HSE06", "r²SCAN with spin–orbit coupling"]}, "from_that_mean": {"PBEsol": {"sign": "as of holes", "Hall_density_1e22_per_cm3": 4.46, "Hall_density_per_atom": 0.524, "Hall_mobility_for_each_nm_of_path_cm2_V_s": 0.355}}, "by_band_in_r²SCAN_for_equal_paths": {"about": "The bands near the Fermi level, upwards in energy, but for those with next to no part. Two that a screw axis sticks together on a face of the zone count as one.", "bands": [{"percent_of_the_conductivity": 0.2, "part_of_the_mean_Hall_coefficient_1e-10_m3_C": 0.272}, {"percent_of_the_conductivity": 39.7, "part_of_the_mean_Hall_coefficient_1e-10_m3_C": 5.17}, {"percent_of_the_conductivity": 38.3, "part_of_the_mean_Hall_coefficient_1e-10_m3_C": 2.42}, {"percent_of_the_conductivity": 20.8, "part_of_the_mean_Hall_coefficient_1e-10_m3_C": -8.56}, {"percent_of_the_conductivity": 1.0, "part_of_the_mean_Hall_coefficient_1e-10_m3_C": -2.03}]}, "magnetoresistance": {"about": "The rise of the resistivity in a field, in % and to no finer than 0.001, for equal paths. It depends only on the field times the path. A mean is over fields and currents along x, y and z. These values have no lab check.", "transverse_mean": {"r²SCAN": {"100 T nm": 2.3, "1000 T nm": 65.0}, "PBEsol": {"100 T nm": 2.2, "1000 T nm": 67.0}, "LAK": {"100 T nm": 2.2, "1000 T nm": 65.0}, "HSE06": {"100 T nm": 2.5, "1000 T nm": 64.0}, "r²SCAN with spin–orbit coupling": {"100 T nm": 2.3, "1000 T nm": 65.0}}, "longitudinal_mean": {"r²SCAN": {"100 T nm": 0.66, "1000 T nm": 14.0}, "PBEsol": {"100 T nm": 0.62, "1000 T nm": 13.0}, "LAK": {"100 T nm": 0.63, "1000 T nm": 13.0}, "HSE06": {"100 T nm": 0.79, "1000 T nm": 17.0}, "r²SCAN with spin–orbit coupling": {"100 T nm": 0.69, "1000 T nm": 14.0}}, "in_r²SCAN_at_100_T_nm": {"field along x": {"current along x": 0.91, "current along y": 2.4, "current along z": 1.3}, "field along y": {"current along x": 2.4, "current along y": 0.91, "current along z": 1.3}, "field along z": {"current along x": 3.0, "current along y": 3.0, "current along z": 0.17}}}, "Fermi_surface": {"r²SCAN": {"rho_lambda_1e-16_ohm_m2": {"along a": 59.9, "along c": 23.4, "mean": 39.4}, "mean_speed_1e5_m_s": 1.97, "ballistic_conductance_1e15_S_m2": {"(0001)": 0.255, "(10-10)": 0.138, "(11-20)": 0.137, "(10-11)": 0.245}}, "PBEsol": {"rho_lambda_1e-16_ohm_m2": {"along a": 56.0, "along c": 24.8, "mean": 39.4}, "mean_speed_1e5_m_s": 1.79, "ballistic_conductance_1e15_S_m2": {"(0001)": 0.243, "(10-10)": 0.144, "(11-20)": 0.143, "(10-11)": 0.237}}, "LAK": {"rho_lambda_1e-16_ohm_m2": {"along a": 58.9, "along c": 23.3, "mean": 39.0}, "mean_speed_1e5_m_s": 2.03, "ballistic_conductance_1e15_S_m2": {"(0001)": 0.257, "(10-10)": 0.141, "(11-20)": 0.14, "(10-11)": 0.246}}, "HSE06": {"rho_lambda_1e-16_ohm_m2": {"along a": 56.8, "along c": 22.1, "mean": 37.3}, "mean_speed_1e5_m_s": 3.18, "ballistic_conductance_1e15_S_m2": {"(0001)": 0.273, "(10-10)": 0.149, "(11-20)": 0.148, "(10-11)": 0.26}}, "r²SCAN with spin–orbit coupling": {"rho_lambda_1e-16_ohm_m2": {"along a": 59.5, "along c": 23.6, "mean": 39.5}, "mean_speed_1e5_m_s": 1.95, "ballistic_conductance_1e15_S_m2": {"(0001)": 0.254, "(10-10)": 0.139, "(11-20)": 0.138, "(10-11)": 0.244}}}, "at_0_K": {"Hall_coefficient_1e-10_m3_C": {"r²SCAN": {"equal_mean_free_paths": {"field along a": 3.53, "field along c": -48.0, "mean": -13.7}, "equal_relaxation_times": {"field along a": 7.18, "field along c": -5.13, "mean": 3.08}}}, "largest_change_of_a_component_with_finer_meshes_and_sheets_in_r²SCAN": {"equal_mean_free_paths": {"1e-10_m3_C": 0.069, "percent_of_the_largest_component": 0.1}, "equal_relaxation_times": {"1e-10_m3_C": 0.12, "percent_of_the_largest_component": 1.6}}}, "copper_calculated_likewise": {"Hall_coefficient_at_295_K_1e-10_m3_C": {"with_the_phonons'_scattering": {"r²SCAN": -0.399, "PBEsol": -0.389, "RPBE": -0.477}, "equal_mean_free_paths": {"r²SCAN": -0.357, "PBEsol": -0.358, "LAK": -0.35, "HSE06": -0.375}, "equal_relaxation_times": {"r²SCAN": -0.452, "PBEsol": -0.453, "LAK": -0.444, "HSE06": -0.472}}, "transverse_magnetoresistance_at_100_T_nm_percent": {"r²SCAN": 0.027, "PBEsol": 0.027, "LAK": 0.027, "HSE06": 0.028}}, "structure_in_r²SCAN": {"conventional_cell": {"lengths_A": [8.9356, 8.9356, 3.5703], "angles_deg": [90.0, 90.0, 120.0]}, "primitive_vectors_A": [[8.9356, 0.0, 0.0], [-4.4678, 7.7384, 0.0], [0.0, 0.0, 3.5703]], "fractional_sites": [["Zr", 0.0, 0.0, 0.0], ["Zr", 0.3333, 0.6667, 0.5], ["Ni", 0.1, 0.3949, 0.0], ["Ni", 0.6051, 0.7052, 0.0], ["Ni", 0.2948, 0.9, 0.0], ["Ni", 0.3903, 0.2141, 0.0], ["Ni", 0.7859, 0.1762, 0.0], ["Ni", 0.8238, 0.6097, 0.0], ["Ni", 0.0541, 0.7685, 0.5], ["Ni", 0.2315, 0.2857, 0.5], ["Ni", 0.7143, 0.9459, 0.5], ["Ni", 0.5391, 0.1143, 0.5], ["Ni", 0.8857, 0.4248, 0.5], ["Ni", 0.5752, 0.4609, 0.5], ["P", 0.6667, 0.3333, 0.0], ["P", 0.0791, 0.6275, 0.0], ["P", 0.3725, 0.4516, 0.0], ["P", 0.5484, 0.9209, 0.0], ["P", 0.2568, 0.0423, 0.5], ["P", 0.9577, 0.2145, 0.5], ["P", 0.7855, 0.7432, 0.5]]}, "notes_on_the_results": {"doubts": ["In HSE06 the program warned of a possible lower state, with a gap or unpaired spins, though true metals can get that warning too. None was searched for.", "The mean Hall coefficient's sign depends on the scattering: r²SCAN's for equal paths is the opposite of that for equal times, and so may be wrong.", "In r²SCAN its bands' parts of the mean Hall coefficient for equal paths nearly cancel, so unequal scattering could change even its sign.", "In r²SCAN its ρλ differs 2.6-fold between directions, so a polycrystal's Hall coefficient can lie far from this mean."]}, "run_times": ["r²SCAN relaxation of the crystal, with a search for lower electronic states, in our DFT code (21 atoms): 663 s on 32 vCPUs (Intel Xeon).", "r²SCAN Fermi sheets at 295 K, with their orbits in a magnetic field, in our DFT code (21 atoms): 397 s on 16 vCPUs (Intel Xeon).", "r²SCAN Fermi sheets at 0 K, with their orbits in a magnetic field, in our DFT code, 2 runs (21 atoms): 41 to 91 s each on 16 vCPUs (AMD EPYC 9R45).", "PBEsol Fermi sheets at 295 K, with their orbits in a magnetic field, in our DFT code (21 atoms): 100 s on 16 vCPUs (AMD EPYC).", "LAK Fermi sheets at 295 K, with their orbits in a magnetic field, in our DFT code (21 atoms): 192 s on 16 vCPUs (AMD EPYC 9755).", "HSE06 Fermi sheets at 295 K, with their orbits in a magnetic field, in our DFT code (21 atoms): 1,018 s on 16 vCPUs (AMD EPYC 9755).", "r²SCAN with spin–orbit coupling Fermi sheets at 295 K, with their orbits in a magnetic field, in our DFT code, in which at least one calculation stopped for want of memory: 587 s on 16 vCPUs (Intel Xeon).", "r²SCAN with spin–orbit coupling Fermi sheets at 295 K, with their orbits in a magnetic field, in our DFT code (21 atoms): 444 s on 16 vCPUs (Intel Xeon).", "r²SCAN with spin–orbit coupling Fermi sheets at 295 K, for the sum over their triangles, in our DFT code, in which at least one calculation stopped for want of memory (21 atoms): 327 s on 16 vCPUs (AMD EPYC).", "r²SCAN with spin–orbit coupling Fermi sheets at 295 K, for the sum over their triangles, in our DFT code (21 atoms): 2,848 s on 32 vCPUs (Intel Xeon)."]}